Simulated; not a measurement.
{"step": "Al(C2H5)2(acac)* → Al(C2H5)2* + acac*", "abbreviations": {"acac": "acetylacetonate, C5H7O2"}, "face": "RuAl(110)", "about": "Part of a network of reactions for the thermal atomic layer deposition of RuAl on itself. The slab was cut from the crystal at rev-vdW-DF2's lattice (a = 2.993 Å), and is 6.3 Å thick, with its lowest 50% of atoms held and Al and Ru outermost. In rev-vdW-DF2 its surface energy is 42% above that of the lowest face that was tried, (100), at chemical potentials midway between those of the film's equilibria with its two neighbouring solids. In rev-vdW-DF2's tests of this slab with Cl, CO and an adatom, a finer k-mesh than the energies' moved an energy of adsorption by up to 0.007 eV (0.4%), a wider cell (where the site was the same) by 0.01 eV (0.6%), and more held layers by 0.05 eV (2.7%), where the percentages are of those energies' mean size. The clean slab has no moment in rev-vdW-DF2, but r²SCAN+rVV10 has a magnetic state that is 1 meV an atom lower, which isn't used.", "method": "Plane-wave PAW DFT in our DFT code. rev-vdW-DF2 made the structures and vibrations, from starts that learned potentials proposed, and r²SCAN+rVV10, optB88-vdW and RPBE are single points on those structures. optB88-vdW is close kin to rev-vdW-DF2, so their agreement shows little, and RPBE has no dispersion, so it binds large fragments too weakly. A star marks what is adsorbed. Each fragment is alone in its cell on a clean face, where a film that grows is crowded and rough. Energies are electronic, with no zero-point energy unless they say so. The slab is Al56Ru56, with its lowest 56 atoms held, in a cell of 1.77 nm² by 27.5 Å, with a dipole correction. Its k-mesh is 2×2 shifted for structures and 3×3 shifted for energies, which are extrapolated from a Gaussian smearing of 0.2 eV. Each energy had a search for lower electronic states. rev-vdW-DF2's also tested for a magnet, and the other methods have spin only where it found one. Wavenumbers are with the slab held still, so by the reduced mass the stretch of a bond to one of its atoms is too low, by up to about half where that atom is much the lighter. Reactants and products are each at their lowest found, and apart, from runs that aren't among those timed here. Free molecules and solids were relaxed in rev-vdW-DF2 too, in cells and meshes of their own, and each method has one cutoff for them and the slab. Atoms count as bonded within 1.22 times the sum of their covalent radii plus 0.1 Å, and hollows of different stacking aren't told apart.", "search": "The learned potential PET-MAD began 64 scans, and refined the lowest. Another learned potential climbed from 32 copies of the lowest tops. A second search began from a low pose of Al(C2H5)2(acac)* that DFT had relaxed. DFT tried 3 of the lowest paths, and a lower one may exist. Moves between sites and conformers are taken to be faster than the step. One calculator jumped between all these structures, which is the likely cause of any warning on its trajectory's energy.", "known_errors": ["Against 15 barriers of small molecules on Ru, Rh, Ir and NiAl, derived from measurements (three are those of functionals that match molecular beams, one of them RPBE), the mean absolute error was 0.41 eV (46% of the mean size) in rev-vdW-DF2, 0.50 (55%) in r²SCAN+rVV10, 0.35 (39%) in optB88-vdW and 0.16 (18%) in RPBE. On average rev-vdW-DF2 put the 7 from the gas 0.56 eV (77%) too low, the 5 splittings on the surface 0.29 eV (31%) too low and the 3 recombinations 0.28 eV (22%) too high. In rev-vdW-DF2, 29 differences between them of over 0.2 eV (0.87 on average) were 58% off, and 86% had the right sign. So rev-vdW-DF2 missed our pass mark (0.2 eV and 25%, with differences under 50% off and 85% right in sign). RPBE met it. Trends between faces are barely tested. No measured case had a halogen, a precursor or a large ligand, or was on Mo or a silicide.", "In all 26 whole reactions that were checked against tabulated enthalpies (of metal halides, carbonyls and RuO₄), all four methods put the way from the gaseous precursor to the film too far uphill, by a mean 1.6 to 1.9 eV a molecule (47% to 57% of the mean size). Their spread doesn't show this error, and how it's shared among the steps is unknown.", "A random 162 steps were searched again on PET-MAD alone, about three times as hard and from another seed. In rev-vdW-DF2 its top was over 0.1 eV lower (about 14% of a typical barrier) in 24, and that much higher in 11. Only 10 of the lower ones were converged saddles that lead to the products, and those were at most 0.5 eV lower.", "As a test of the program alone, VASP made r²SCAN+rVV10 single points on the same structures for 1099 steps of smaller fragments without spin. Its barriers differed from our DFT code's by a mean 0.004 eV (0.6% of their mean size), and by at most 0.03."], "outcome": "The top is a saddle that was converged on DFT's forces, with a negative curvature along its mode. DFT relaxations from its two sides gave the structures before and after it. Those could stop at 0.05 eV/Å, so either may be a shelf and no true minimum.", "top_above_the_reactants_eV": {"rev-vdW-DF2": 0.68, "r²SCAN+rVV10": 0.66, "optB88-vdW": 0.7, "RPBE": 0.6, "range": "0.10 eV, 15% of their mean size (0.04 eV without RPBE)"}, "top_above_the_free_molecule_eV": {"rev-vdW-DF2": -1.86, "r²SCAN+rVV10": -2.15, "optB88-vdW": -1.71, "RPBE": 0.77, "range": "2.92 eV, 180% of their mean size (0.44 eV without RPBE)", "signs": "differ, but only by RPBE's"}, "reaction_energy_eV": {"rev-vdW-DF2": 0.59, "r²SCAN+rVV10": 0.52, "optB88-vdW": 0.64, "RPBE": 0.3, "range": "0.34 eV, 66% of their mean size (0.12 eV without RPBE)", "signs": "agree"}, "rates": {"about": "By transition-state theory, at kT/h over the highest in free energy of the top and the two sides, with no tunnelling, diffusion or count of equivalent paths. Where two fragments meet, a constant is per site, and is to be multiplied by both coverages. The adsorbate's atoms vibrate harmonically on a rigid slab, with imaginary modes and those under 50 cm⁻¹ raised to that, which understates the entropy of what is loosely bound.", "°C": [200, 300, 400], "forward": {"rev-vdW-DF2_zero_point_change_to_the_top_eV": -0.05, "rev-vdW-DF2_prefactor_over_the_top_at_300_°C_per_s": "2.6e+13", "log10_rate_constant_per_s": {"rev-vdW-DF2": [6.7, 7.9, 8.8], "r²SCAN+rVV10": [6.9, 8.1, 8.9], "optB88-vdW": [6.5, 7.7, 8.6], "RPBE": [7.6, 8.6, 9.4], "range": [1.1, 0.9, 0.8], "range_without_RPBE": [0.4, 0.4, 0.3]}}, "backward": {"rev-vdW-DF2_zero_point_change_to_the_top_eV": -0.03, "rev-vdW-DF2_prefactor_over_the_top_at_300_°C_per_s": "6.0e+12", "log10_rate_constant_per_s": {"rev-vdW-DF2": [12.2, 12.3, 12.4], "r²SCAN+rVV10": [11.5, 11.8, 11.9], "optB88-vdW": [12.5, 12.6, 12.6], "RPBE": [9.9, 10.4, 10.8], "range": [2.6, 2.2, 1.8], "range_without_RPBE": [1.0, 0.8, 0.7]}}, "from_the_gas": {"about": "Of an ideal gas that is trapped at every collision, and then either leaves or takes this step, on 15 sites a nm².", "collisions_per_site_and_s_at_10_Pa": [5900.0, 5400.0, 5000.0], "log10_chance_per_collision": {"rev-vdW-DF2": [0.0, 0.0, 0.0], "r²SCAN+rVV10": [0.0, 0.0, 0.0], "optB88-vdW": [0.0, 0.0, 0.0], "RPBE": [-15.4, -14.0, -13.0], "range": [15.4, 14.0, 13.0], "range_without_RPBE": [0.0, 0.0, 0.0]}}}, "in_rev-vdW-DF2": {"apart": {"Al(C2H5)2(acac)*": "Al to 2 Al and 2 Ru; C to 1 Ru (×4); O to 2 Al and 1 Ru; O to 1 Al", "Al(C2H5)2*": "Al to 2 Al and 2 Ru; C to 1 Ru", "acac*": "C to 1 Ru (×3); O to 1 Al; O to 1 Al and 1 Ru"}, "along_the_path": {"before": {"eV_against_the_top_on_the_structures_mesh": -0.24, "parting_Al1–O21_Å": 1.88, "bonded": "Al to 1 Al and 2 Ru; C to 1 Ru (×4); O to 1 Al; O to 1 Al and 1 Ru"}, "top": {"eV_against_the_top_on_the_structures_mesh": 0.0, "parting_Al1–O21_Å": 2.53, "bonded": "Al to 2 Al and 2 Ru; C to 1 Ru (×4); O to 1 Al; O to 1 Al and 1 Ru"}, "after": {"eV_against_the_top_on_the_structures_mesh": -0.04, "parting_Al1–O21_Å": 2.92, "bonded": "Al to 2 Al and 2 Ru; C to 1 Ru (×4); O to 2 Al and 1 Ru; O to 1 Al and 1 Ru"}}, "at_the_top": {"bonds_to_the_slab_Å": {"Al1–Ru(s)": [2.48, 2.5], "Al1–Al(s)": [2.83, 2.98], "C9–Ru(s)": [2.33], "C20–Ru(s)": [2.15], "O21–Al(s)": [1.95], "C22–Ru(s)": [2.23], "C24–Ru(s)": [2.17], "O29–Al(s)": [1.89], "O29–Ru(s)": [2.21]}, "own_bonds_Å": {"Al1–C2": 1.99, "C2–C5": 1.53, "Al1–C9": 2.21, "C9–C12": 1.54, "C16–C20": 1.5, "C20–O21": 1.39, "C20–C22": 1.44, "C22–C24": 1.48, "C24–C25": 1.51, "C24–O29": 1.37}, "bader_charge_e": -0.8, "bader_charges_e": {"Al1": 1.97, "C2": -0.64, "C5": 0.04, "C9": -0.48, "C12": 0.03, "C16": 0.03, "C20": 0.43, "O21": -1.29, "C22": -0.12, "C24": 0.46, "C25": 0.03, "O29": -1.24}, "work_function_eV": {"clean": 4.91, "with_it": 4.28}, "d_band_centre_of_the_bonded_atoms_when_clean_eV": -0.83, "largest_move_of_a_slab_atom_Å": 0.25, "wavenumbers_cm-1": "107i 38 51 71 75 99 110 120 134 146 161 167 191 204 222 229 231 261 273 277 286 298 304 326 372 374 384 449 476 505 554 579 603 618 791 819 875 880 901 926 935 943 971 982 985 990 998 1092 1144 1160 1163 1192 1212 1218 1248 1338 1347 1359 1361 1363 1383 1390 1404 1418 1420 1422 1428 1434 1437 1445 2630 2817 2903 2905 2910 2915 2918 2941 2943 2967 2969 2984 2992 2996 3021 3027 3035", "structure_Å": "Al1 0.00 0.00 1.98; C2 -0.89 -0.31 3.73; H3 -1.52 0.58 3.93; H4 -0.12 -0.31 4.53; C5 -1.74 -1.58 3.80; H6 -2.23 -1.69 4.78; H7 -1.14 -2.48 3.63; H8 -2.53 -1.58 3.03; C9 1.79 1.20 2.51; H10 2.86 1.38 2.33; H11 1.83 0.29 3.15; C12 1.20 2.37 3.31; H13 1.47 3.33 2.83; H14 0.10 2.36 3.37; H15 1.59 2.39 4.34; C16 2.92 -3.11 2.74; H17 2.70 -2.57 3.67; H18 3.52 -4.00 2.97; H19 3.56 -2.41 2.13; C20 1.65 -3.45 2.02; O21 0.86 -2.36 1.67; C22 1.04 -4.75 2.09; H23 1.68 -5.50 2.59; C24 -0.37 -5.16 2.06; C25 -0.87 -6.03 3.19; H26 -1.88 -6.41 2.97; H27 -0.20 -6.87 3.37; H28 -0.92 -5.42 4.12; O29 -1.31 -4.29 1.58; Al(s) -1.02 1.96 -0.01; Al(s) 1.41 -1.47 0.02; Ru(s) 1.41 1.07 0.21; Ru(s) -1.15 -0.61 -0.13; Ru(s) 1.57 -4.18 0.00; Ru(s) -0.91 -5.87 0.08; Al(s) -1.08 -3.16 0.09"}}, "notes": ["Whatever has over nine atoms other than H is in a wider cell than the rest. Each energy is taken against its own cell's clean slab.", "In RPBE the reactant lies above the free molecule at this structure, so that method's rates here mean little.", "No barrier was sought between the gas and its adsorbed state."], "run_times": ["a search for a fragment's poses with the learned potential PET-MAD (141 atoms): 2,121 s on 16 vCPUs (Intel Xeon).", "a search for a step's saddles with the learned potential PET-MAD, 3 runs (141 atoms): 2,356 to 5,255 s each on 16 vCPUs (AMD EPYC, Intel Xeon).", "rev-vdW-DF2 search for a saddle and its ends in our DFT code, with the learned potential PET-MAD choosing the steps, 3 runs (141 atoms): 1,085 to 2,464 s each on 16 vCPUs (AMD EPYC, Intel Xeon).", "rev-vdW-DF2 relaxation of a slab in our DFT code (112 atoms): 59 s on 16 vCPUs (Intel Xeon).", "rev-vdW-DF2 single point on a slab in our DFT code, with a search for lower electronic states, 3 runs (112 to 141 atoms): 66 to 640 s each on 16 vCPUs (AMD EPYC, Intel Xeon).", "r²SCAN+rVV10 single point on a slab in our DFT code, with a search for lower electronic states, 2 runs (112 to 141 atoms): 235 to 252 s each on 16 vCPUs (AMD EPYC).", "optB88-vdW single point on a slab in our DFT code, with a search for lower electronic states, 2 runs (112 to 141 atoms): 145 to 156 s each on 16 vCPUs (Intel Xeon).", "RPBE single point on a slab in our DFT code, with a search for lower electronic states, 2 runs (112 to 141 atoms): 84 to 210 s each on 16 vCPUs (Intel Xeon).", "searches for saddles and their ends with a learned potential, and not DFT (141 atoms): 32 s on one shared H100.", "rev-vdW-DF2 force constants of an adsorbate by finite differences in our DFT code, 5 runs (141 atoms): 1,324 to 4,070 s each on 16 vCPUs (AMD EPYC, Intel Xeon)."]}